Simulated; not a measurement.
{"material": "amorphous SiO₂/largely crystalline HfO₂ with an oxide layer of 75% Pm and 25% Lu", "family": "dipole layers between amorphous silica and largely crystalline hafnia", "design": {"dopant": "Pm", "codopant": "Lu", "share": 25}, "added_cations_1e14_per_cm2": {"Lu": 1.81, "Pm": 5.44}, "method": "Learned potentials made this structure. NEP89 quenched the two films, and PET-MAD relaxed them, and then, with every mass set to 25 u, melted the middle of the stack at 5000 K, held it at 3200 K for 4.5 ps, cooled it to 1400 K in 9 ps and then to 100 K, and relaxed it. r²SCAN in our DFT code at 500 eV (PAW, Γ point, dipole correction) then relaxed it for up to 12 steps, towards 0.12 eV/Å. Atoms tagged 0 stayed where the potentials put them, and those tagged 2 moved as one body. The undoped stacks' and crystalline oxides' values were calculated beforehand in our DFT code, with the same PAW files. A threshold shift is the vacuum step of a blank, which is the same stack with a layer of HfO₂, less this stack's. The learned potential is poor for open 4f shells, so it melted La in place of Pm, and only the DFT relaxation tells the two apart. There Pm is trivalent, with its 4f electrons held in the core, so their levels are left out of the gap.", "check_against_measurements": "This method missed its check: for six elements, differences between mean shifts were 0.32 V off, where 0.25 was allowed and predicting no change gives 0.44. That supports a large change's direction, and not its size. The other quantities are unchecked. No measured shift was compared for Lu. No measured shift was compared for Pm.", "limits": "There is no silicon channel, gate metal or fixed charge, and the layer was put at the interface by hand. The potentials have no explicit long-range electrostatics. PET-MAD's energies favour large dipoles more than r²SCAN's do, so it probably exaggerates differences between layers. The slab's free faces can set its gap. The melt's height is fixed by an assumed volume for each oxide, which the added thickness mostly repeats.", "note": "This is one small glass. Its step scatters from glass to glass by 0.6 to 1.2 V, depending on the layer, so only the mean of many is a prediction. A state's shares are as our DFT code divides it among the atoms, and another division would give other shares.", "caution": "Some of these results are doubtful; see the notes after them.", "zero_of_the_shifts": "The blank only adds HfO₂ to HfO₂, which should shift nothing, yet its vacuum step lies 0.26 ± 0.05 V from that of the stack with no layer, for an unknown cause. So the zero of these shifts is unsure by about that much, and those from the blank were mostly more negative than the measured ones.", "threshold_shift_of_all_cells_V": {"mean": -0.465, "standard_error": 0.071, "cells": 128, "mean_from_the_stack_with_no_layer": -0.201}, "r2SCAN": {"vacuum_step_hafnia_less_silica_eV": -1.74, "slab_gap_eV": 4.226, "highest_filled_state_shares": {"O": 0.89, "Si": 0.03, "Hf": 0.01, "Pm": 0.01, "Lu": 0.06}, "lowest_empty_state_shares": {"O": 0.39, "Si": 0.0, "Hf": 0.6, "Pm": 0.0, "Lu": 0.0}, "threshold_shift_V": 0.156, "largest_force_left_eV_per_angstrom": 0.081, "dopants": {"Lu": {"effective_coordination_number": 5.29, "oxygen_bond_angstrom": 2.232, "share_of_its_oxygens_on_Si": 0.7, "share_of_its_oxygens_on_Hf": 0.3}, "Pm": {"effective_coordination_number": 4.92, "oxygen_bond_angstrom": 2.346, "share_of_its_oxygens_on_Si": 0.6, "share_of_its_oxygens_on_Hf": 0.36}}, "Si_O_Si_bridges": 38, "oxygens_on_one_Si": 20, "O_O_bonds": 0}, "structure_from_the_learned_potentials": {"cell_angstrom": [10.5, 10.5, 29.0], "elements": "O O Si O O O O Si O O O Si O O O Si O Si Si O O O O O O O Si O Si Si O O O Si O O Si O Si O Si O O O O Si O O Si O Si O O O O Si O O Si O O Si Si O O Si Si O Si Si O O O Hf O Hf O Hf Hf Hf Hf Hf O O O O O Hf O O O O O O O Hf O Hf O Hf O Hf O O Hf O Hf O Hf O O O Hf O O O O Hf O O O O O Hf O Hf Hf O O O Hf O Hf O O O O Hf O Hf O O O O O O Pm Pm Pm O O Pm O O O Lu O Pm Lu O O Pm O O", "tags": "01110110011110011111010011011001010100000110011000001100011110110000110111122212122222121112121122212221112212111122212212121121121111112222212111111111111111111111", "positions_angstrom": [[8.967, 6.445, 8.06], [2.996, 5.275, 11.73], [2.758, 3.653, 11.431], [4.9, 6.785, 9.619], [9.405, 0.626, 7.946], [7.842, 0.555, 12.811], [5.936, 0.95, 11.044], [9.169, 3.607, 6.191], [5.308, 5.463, 5.232], [2.189, 1.856, 15.076], [8.837, 7.45, 12.635], [7.568, 6.98, 11.73], [7.2, 7.439, 16.575], [7.286, 8.563, 7.824], [1.901, 3.538, 7.473], [1.892, 8.105, 15.079], [8.44, 0.385, 10.287], [2.062, 4.367, 8.814], [9.678, 10.411, 9.374], [2.748, 9.309, 9.415], [4.008, 9.13, 7.313], [3.656, 4.655, 8.929], [6.119, 5.39, 7.665], [0.86, 5.498, 8.733], [2.641, 7.333, 13.879], [0.238, 7.923, 14.929], [3.455, 10.267, 8.308], [7.88, 2.769, 11.314], [1.942, 9.94, 10.7], [6.698, 5.622, 6.113], [3.082, 10.198, 5.151], [0.592, 0.196, 10.159], [2.336, 0.606, 7.484], [1.201, 0.567, 15.321], [7.866, 4.524, 5.766], [9.713, 4.252, 12.679], [9.377, 0.523, 6.319], [7.292, 7.122, 5.757], [1.704, 3.716, 5.87], [3.676, 7.601, 5.017], [1.979, 0.696, 5.89], [0.073, 0.769, 14.184], [6.13, 7.285, 12.432], [3.804, 6.419, 7.197], [4.608, 0.813, 8.831], [3.735, 2.459, 15.106], [3.201, 0.445, 11.168], [8.884, 2.026, 5.867], [8.414, 7.812, 8.734], [9.402, 3.874, 7.776], [4.685, 5.792, 8.388], [0.396, 0.261, 5.742], [1.747, 3.519, 10.135], [1.935, 2.949, 12.582], [2.661, 4.949, 5.307], [9.754, 5.168, 8.681], [0.123, 4.007, 5.509], [7.469, 5.293, 11.778], [7.522, 1.158, 11.382], [5.163, 7.042, 18.012], [7.742, 7.444, 10.182], [7.172, 8.71, 6.19], [8.641, 4.18, 11.489], [4.144, 2.831, 10.959], [8.358, 9.813, 5.821], [4.127, 9.036, 5.696], [3.829, 6.07, 5.614], [2.122, 2.226, 5.314], [5.57, 7.32, 16.399], [4.458, 1.3, 10.484], [5.762, 9.239, 5.524], [9.646, 8.811, 9.063], [2.623, 4.912, 18.05], [7.219, 2.952, 18.686], [3.754, 3.288, 16.497], [3.816, 9.37, 22.448], [0.315, 5.489, 23.928], [2.063, 1.534, 23.551], [3.636, 8.341, 18.795], [7.312, 4.126, 22.458], [5.521, 5.669, 19.835], [2.065, 6.786, 23.556], [9.054, 5.536, 21.976], [7.316, 7.934, 23.983], [9.052, 0.286, 21.965], [0.314, 7.932, 23.979], [3.845, 1.598, 19.945], [0.314, 4.123, 22.453], [8.64, 1.613, 18.082], [1.71, 8.693, 11.674], [7.201, 1.624, 20.169], [5.567, 8.256, 22.167], [7.598, 4.694, 15.04], [2.063, 5.535, 21.973], [0.337, 4.818, 20.224], [3.795, 3.128, 18.505], [7.312, 2.681, 23.98], [7.314, 9.372, 22.448], [9.061, 3.01, 22.164], [8.983, 5.52, 19.788], [9.063, 8.256, 22.164], [0.313, 9.371, 22.45], [7.309, 0.239, 23.922], [10.3, 3.375, 16.071], [7.426, 8.247, 18.534], [0.296, 9.728, 20.236], [9.06, 1.535, 23.55], [5.562, 3.009, 22.167], [1.918, 0.701, 19.838], [5.566, 5.538, 21.974], [0.067, 1.697, 19.81], [8.851, 9.563, 18.29], [10.469, 2.402, 17.756], [4.003, 3.707, 14.127], [3.816, 0.236, 23.921], [2.066, 3.006, 22.161], [0.314, 2.679, 23.974], [8.982, 0.393, 19.841], [5.561, 0.286, 21.963], [3.815, 7.931, 23.978], [7.321, 4.306, 20.316], [2.064, 8.256, 22.164], [7.282, 9.54, 20.311], [5.566, 6.785, 23.561], [0.433, 0.631, 16.762], [5.697, 0.083, 16.416], [5.562, 1.532, 23.551], [3.954, 9.541, 20.356], [3.808, 4.309, 20.298], [0.306, 0.238, 23.921], [5.535, 0.425, 19.866], [8.896, 4.178, 18.244], [2.183, 5.665, 19.852], [2.316, 7.412, 16.504], [4.942, 6.136, 15.508], [1.088, 5.118, 14.632], [7.311, 5.489, 23.938], [9.063, 6.786, 23.56], [3.811, 2.678, 23.98], [3.814, 4.123, 22.455], [2.061, 0.284, 21.968], [9.29, 6.918, 18.361], [3.814, 5.488, 23.93], [5.623, 4.257, 18.385], [5.627, 1.654, 18.0], [2.092, 9.722, 15.239], [3.943, 7.445, 11.475], [9.265, 5.487, 16.091], [5.924, 4.931, 13.722], [2.413, 9.934, 18.339], [3.936, 6.856, 20.18], [0.685, 6.435, 12.77], [9.345, 4.799, 10.182], [4.77, 1.244, 15.09], [4.947, 8.752, 15.965], [0.445, 3.054, 13.959], [7.225, 6.792, 19.891], [0.429, 8.713, 17.808], [2.909, 5.32, 15.863], [7.434, 10.34, 15.764], [1.951, 2.259, 18.383], [8.787, 9.6, 14.135], [1.792, 7.456, 19.137], [5.664, 9.554, 18.316]]}, "structure_after_r2SCAN": {"cell_angstrom": [10.5, 10.5, 29.0], "elements": "O O Si O O O O Si O O O Si O O O Si O Si Si O O O O O O O Si O Si Si O O O Si O O Si O Si O Si O O O O Si O O Si O Si O O O O Si O O Si O O Si Si O O Si Si O Si Si O O O Hf O Hf O Hf Hf Hf Hf Hf O O O O O Hf O O O O O O O Hf O Hf O Hf O Hf O O Hf O Hf O Hf O O O Hf O O O O Hf O O O O O Hf O Hf Hf O O O Hf O Hf O O O O Hf O Hf O O O O O O Pm Pm Pm O O Pm O O O Lu O Pm Lu O O Pm O O", "tags": "01110110011110011111010011011001010100000110011000001100011110110000110111122212122222121112121122212221112212111122212212121121121111112222212111111111111111111111", "positions_angstrom": [[8.967, 6.445, 8.06], [2.881, 5.255, 11.699], [2.755, 3.621, 11.387], [4.883, 6.76, 9.64], [9.405, 0.626, 7.946], [7.892, 0.435, 12.792], [5.97, 0.994, 11.051], [9.169, 3.607, 6.191], [5.308, 5.463, 5.232], [2.375, 1.692, 14.946], [8.863, 7.45, 12.63], [7.583, 6.944, 11.74], [7.353, 7.133, 16.518], [7.286, 8.563, 7.824], [1.901, 3.538, 7.473], [2.023, 7.954, 14.975], [8.471, 0.42, 10.268], [2.058, 4.363, 8.812], [9.706, 10.406, 9.374], [2.754, 9.296, 9.397], [4.008, 9.13, 7.313], [3.649, 4.651, 8.919], [6.119, 5.39, 7.665], [0.86, 5.498, 8.733], [2.75, 7.096, 13.819], [0.367, 7.846, 14.783], [3.455, 10.267, 8.308], [7.961, 2.733, 11.439], [2.0, 9.882, 10.717], [6.698, 5.622, 6.113], [3.082, 10.198, 5.151], [0.61, 0.119, 10.213], [2.336, 0.606, 7.484], [1.419, 0.38, 15.18], [7.866, 4.524, 5.766], [9.886, 4.247, 12.605], [9.377, 0.523, 6.319], [7.292, 7.122, 5.757], [1.704, 3.716, 5.87], [3.676, 7.601, 5.017], [1.979, 0.696, 5.89], [0.231, 0.595, 14.099], [6.118, 7.151, 12.435], [3.804, 6.419, 7.197], [4.608, 0.813, 8.831], [3.947, 2.259, 14.97], [3.236, 0.425, 11.164], [8.884, 2.026, 5.867], [8.414, 7.812, 8.734], [9.402, 3.874, 7.776], [4.685, 5.792, 8.388], [0.396, 0.261, 5.742], [1.73, 3.475, 10.107], [2.018, 2.882, 12.57], [2.661, 4.949, 5.307], [9.754, 5.168, 8.681], [0.123, 4.007, 5.509], [7.558, 5.253, 11.847], [7.558, 1.123, 11.405], [5.282, 6.744, 17.916], [7.751, 7.414, 10.193], [7.172, 8.71, 6.19], [8.723, 4.149, 11.502], [4.143, 2.834, 10.894], [8.358, 9.813, 5.821], [4.127, 9.036, 5.696], [3.829, 6.07, 5.614], [2.122, 2.226, 5.314], [5.725, 7.067, 16.339], [4.482, 1.295, 10.472], [5.762, 9.239, 5.524], [9.643, 8.805, 9.071], [2.823, 4.684, 17.937], [7.444, 2.697, 18.586], [3.941, 3.105, 16.356], [4.051, 9.104, 22.336], [0.55, 5.223, 23.816], [2.298, 1.268, 23.44], [3.834, 8.072, 18.713], [7.547, 3.86, 22.346], [5.736, 5.425, 19.722], [2.3, 6.52, 23.444], [9.289, 5.27, 21.865], [7.551, 7.668, 23.871], [9.287, 0.02, 21.853], [0.549, 7.666, 23.867], [4.097, 1.353, 19.814], [0.549, 3.857, 22.342], [8.885, 1.373, 18.003], [1.844, 8.603, 11.683], [7.43, 1.366, 20.072], [5.802, 7.99, 22.056], [7.836, 4.485, 14.944], [2.298, 5.269, 21.861], [0.555, 4.552, 20.113], [4.024, 2.888, 18.365], [7.546, 2.415, 23.869], [7.548, 9.106, 22.337], [9.296, 2.744, 22.053], [9.206, 5.28, 19.661], [9.298, 7.99, 22.053], [0.548, 9.105, 22.338], [7.543, -0.027, 23.811], [10.504, 3.154, 16.025], [7.696, 8.016, 18.405], [0.534, 9.455, 20.111], [9.295, 1.27, 23.439], [5.797, 2.744, 22.055], [2.183, 0.446, 19.73], [5.8, 5.272, 21.863], [0.32, 1.425, 19.709], [9.116, 9.326, 18.177], [10.726, 2.11, 17.641], [4.294, 3.466, 13.961], [4.05, -0.03, 23.81], [2.3, 2.741, 22.05], [0.549, 2.413, 23.862], [9.22, 0.144, 19.733], [5.796, 0.021, 21.851], [4.049, 7.665, 23.867], [7.557, 4.05, 20.211], [2.299, 7.99, 22.052], [7.534, 9.277, 20.199], [5.8, 6.519, 23.449], [0.686, 0.366, 16.649], [5.892, -0.181, 16.311], [5.797, 1.266, 23.44], [4.169, 9.305, 20.25], [4.026, 4.055, 20.175], [0.541, -0.027, 23.809], [5.772, 0.164, 19.75], [9.072, 3.974, 18.118], [2.397, 5.41, 19.747], [2.38, 7.248, 16.412], [5.077, 5.915, 15.416], [1.087, 5.01, 14.652], [7.546, 5.223, 23.827], [9.298, 6.521, 23.449], [4.046, 2.413, 23.869], [4.049, 3.857, 22.344], [2.296, 0.018, 21.857], [9.561, 6.683, 18.222], [4.049, 5.223, 23.818], [5.852, 4.002, 18.286], [5.865, 1.389, 17.884], [2.33, 9.553, 15.036], [3.95, 7.304, 11.528], [9.464, 5.234, 16.075], [6.122, 4.8, 13.724], [2.633, 9.677, 18.232], [4.147, 6.606, 20.115], [0.733, 6.329, 12.804], [9.329, 4.775, 10.163], [4.939, 1.005, 15.036], [5.086, 8.498, 15.922], [0.498, 2.914, 13.896], [7.45, 6.536, 19.733], [0.674, 8.488, 17.782], [3.012, 5.146, 15.758], [7.616, 10.003, 15.668], [2.196, 2.002, 18.278], [8.988, 9.497, 13.998], [1.999, 7.2, 19.057], [5.913, 9.278, 18.221]]}, "notes_on_the_results": {"known_limit": "Where our DFT code holds a lanthanide's 4f shell in the core, it uses pslibrary's PAW files with an added f projector. That projector was set by agreement with VASP, so a repeat in VASP isn't wholly independent. "}, "run_times": ["melt and quench of 2 cells with the learned potential PET-MAD, 64 runs (164 atoms): 3,929 to 6,379 s each on 4 vCPUs (AMD EPYC).", "r²SCAN relaxation in our DFT code, 128 runs (164 atoms): 197 to 1,053 s each on 16 vCPUs (AMD EPYC, Intel Xeon).", "HSE06 single point in our DFT code, 4 runs (164 atoms): 778 to 956 s each on 16 vCPUs (AMD EPYC, Intel Xeon)."]}